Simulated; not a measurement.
{"formula": "NaBaCrCl6", "space_group": "P312", "property": "band gap", "method": {"name": "HSE06, without phonons or spin–orbit coupling", "program": "dft", "known_error": "In our tests on 44 magnetic insulators of 3d metals, HSE06 missed the measured gap, mostly an edge of absorption, by 0.7 eV on average, and was usually too wide."}, "notes": ["Whether the gap is direct is judged in the zone of the magnetic cell, which is twice as large as the crystal's primitive cell and folds its bands.", "Excitations within a partly filled d shell can absorb light far below this gap.", "The remaining notes are on the crystal's structure and ground state.", "r²SCAN+U+rVV10 can choose the wrong magnetic order, or give one to a crystal that really has none."], "caution": "The crystal's structure or ground state is in some doubt; see the notes after the results.", "values": {"band_gap_eV": 4.19, "gap_type": "indirect, but nearly direct", "least_direct_gap_eV": 4.21, "sizes_of_the_largest_moments_within_atomic_spheres_μB": {"Cr": 2.77}}, "structure": {"cell": {"a": 6.708, "c": 6.35}, "sites": [["Na", "1a", 0, 0, 0], ["Ba", "1d", "1/3", "2/3", 0.5], ["Cr", "1e", "2/3", "1/3", 0], ["Cl", "6l", 0.3732, 0.0544, 0.7827]], "relaxed_in": "r²SCAN+U+rVV10 (U = 1 eV on Cr)", "starting_structure": "a calculated one from the Alexandria database"}, "ground_state": {"method": "r²SCAN+U+rVV10", "program": "dft", "energy_above_hull_meV_per_atom": 67, "band_gap_eV": 2.98, "magnetic_order": "antiferromagnetic", "kind_of_order_is_decided_in_this_method": false}, "notes_on_the_results": {"notes": ["The remaining notes are on the crystal's structure and ground state.", "The magnetic order is undecided, since the lowest states are too close to rank with confidence.", "The gap depends on the order: in r²SCAN+U+rVV10 and on the same k-points, another state, with a net moment of 3.0 μB per formula unit, has a gap that is 0.13 eV narrower."]}, "run_times": {"this_property": ["HSE06 single point with band energies (18 atoms, 18 k-points, bands at 6 k-points, spin-polarised): 2.8 min on 16 vCPUs (Intel Xeon)."]}}